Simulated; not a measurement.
{"material": "amorphous SiO₂/largely crystalline HfO₂ with an oxide layer of 75% Lu and 25% P", "family": "dipole layers between amorphous silica and largely crystalline hafnia", "design": {"dopant": "Lu", "codopant": "P", "share": 25}, "added_cations_1e14_per_cm2": {"Lu": 5.44, "P": 1.81}, "method": "Learned potentials made this structure. NEP89 quenched the two films, and PET-MAD relaxed them, and then, with every mass set to 25 u, melted the middle of the stack at 5000 K, held it at 3200 K for 4.5 ps, cooled it to 1400 K in 9 ps and then to 100 K, and relaxed it. r²SCAN at 500 eV (PAW, Γ point, dipole correction) then relaxed it for up to 12 steps, towards 0.12 eV/Å. Atoms tagged 0 stayed where the potentials put them, and those tagged 2 moved as one body. The undoped stacks' and crystalline oxides' values were calculated beforehand in the DFT code, with the same PAW files. A threshold shift is the vacuum step of a blank, which is the same stack with a layer of HfO₂, less this stack's. In trials with P alone, no chain of bonds joined the silica to the hafnia in 3 of 16 cells. The shift of such a cell is that of two separate faces with the oxide between them, and not of a bonded gate stack.", "check_against_measurements": "This method missed its check: for six elements, differences between mean shifts were 0.32 V off, where 0.25 was allowed and predicting no change gives 0.44. That supports a large change's direction, and not its size. The other quantities are unchecked. No measured shift was compared for Lu. No measured shift was compared for P.", "limits": "There is no silicon channel, gate metal or fixed charge, and the layer was put at the interface by hand. The potentials have no explicit long-range electrostatics. PET-MAD's energies favour large dipoles more than r²SCAN's do, so it probably exaggerates differences between layers. The slab's free faces can set its gap. The melt's height is fixed by an assumed volume for each oxide, which the added thickness mostly repeats.", "note": "This is one small glass. Its step scatters from glass to glass by 0.6 to 1.2 V, depending on the layer, so only the mean of many is a prediction. A state's shares are as the DFT code divides it among the atoms, and another division would give other shares.", "zero_of_the_shifts": "The blank only adds HfO₂ to HfO₂, which should shift nothing, yet its vacuum step lies 0.26 ± 0.05 V from that of the stack with no layer, for an unknown cause. So the zero of these shifts is unsure by about that much, and those from the blank were mostly more negative than the measured ones.", "threshold_shift_of_all_cells_V": {"mean": -0.301, "standard_error": 0.088, "cells": 125, "mean_from_the_stack_with_no_layer": -0.046}, "r2SCAN": {"vacuum_step_hafnia_less_silica_eV": -1.241, "slab_gap_eV": 4.072, "highest_filled_state_shares": {"O": 0.89, "Si": 0.01, "Hf": 0.04, "Lu": 0.06, "P": 0.0}, "lowest_empty_state_shares": {"O": 0.41, "Si": 0.0, "Hf": 0.59, "Lu": 0.0, "P": 0.0}, "threshold_shift_V": 0.493, "largest_force_left_eV_per_angstrom": 0.098, "dopants": {"Lu": {"effective_coordination_number": 5.1, "oxygen_bond_angstrom": 2.189, "share_of_its_oxygens_on_Si": 0.38, "share_of_its_oxygens_on_Hf": 0.54}, "P": {"effective_coordination_number": 3.94, "oxygen_bond_angstrom": 1.538, "share_of_its_oxygens_on_Si": 0.38, "share_of_its_oxygens_on_Hf": 0.12}}, "Si_O_Si_bridges": 43, "oxygens_on_one_Si": 12, "O_O_bonds": 0}, "structure_from_the_learned_potentials": {"cell_angstrom": [10.5, 10.5, 29.0], "elements": "O Si Si O Si Si O O O O O O O O Si Si O Si O O Si O Si O O O O O O O O O Si Si Si Si O Si O O O O O O O O O Si Si Si O O Si O Si Si Si O O Si O Si O O O O O O O O Si O O O O Hf O Hf Hf O O Hf O O Hf O O O O O O O O O Hf O O O O Hf Hf O Hf Hf Hf O O Hf O Hf O O Hf Hf Hf O Hf O Hf Hf O Hf O O O O O O O O O O O O Hf O O Hf O O Hf Hf O O Lu Lu O O O Lu O O O O Lu O O P O Lu Lu O O O P O", "tags": "0011110101001001111010101000011110000011100111111000010001011110000010012121122121112112222211121212122112222122222112121111111221211112222112121111111111111111111111", "positions_angstrom": [[3.792, 8.636, 7.562], [7.759, 6.128, 5.829], [9.769, 1.266, 9.403], [0.692, 6.182, 13.014], [0.085, 8.768, 8.917], [2.223, 9.494, 11.122], [2.529, 9.743, 5.633], [3.398, 8.536, 11.703], [0.84, 8.974, 7.436], [9.702, 7.381, 8.898], [9.82, 1.981, 7.964], [0.315, 0.647, 5.944], [1.161, 8.698, 10.153], [5.934, 2.507, 5.538], [5.158, 8.145, 8.303], [5.852, 2.692, 11.816], [7.181, 3.656, 11.584], [3.151, 1.204, 9.014], [2.125, 1.836, 12.423], [5.305, 6.587, 7.921], [1.236, 0.85, 13.626], [7.894, 6.068, 7.44], [4.217, 5.274, 11.271], [7.062, 10.428, 5.492], [6.746, 3.425, 9.029], [6.581, 5.103, 5.38], [7.075, 1.338, 7.69], [5.059, 8.904, 5.255], [7.426, 7.683, 5.42], [5.248, 8.439, 9.894], [1.063, 4.039, 11.516], [5.773, 1.687, 10.492], [7.918, 3.578, 10.129], [0.003, 4.905, 5.968], [1.467, 10.311, 6.717], [2.9, 5.617, 5.762], [6.392, 8.9, 7.56], [5.436, 4.038, 5.846], [2.307, 4.344, 13.723], [5.19, 6.485, 11.615], [8.611, 2.096, 10.17], [0.161, 3.307, 5.814], [8.515, 2.015, 5.642], [4.101, 5.024, 9.704], [1.354, 9.991, 12.475], [0.504, 1.574, 10.402], [2.741, 2.576, 9.848], [5.988, 10.243, 16.777], [6.05, 1.942, 8.859], [7.073, 1.446, 6.072], [10.377, 5.223, 7.566], [4.625, 1.343, 8.27], [3.629, 8.592, 5.926], [8.792, 4.889, 9.687], [6.535, 8.962, 5.921], [9.963, 1.967, 6.344], [4.356, 5.309, 8.185], [0.183, 2.226, 13.901], [9.2, 5.596, 5.246], [1.619, 2.538, 11.055], [2.996, 0.063, 10.164], [4.984, 8.127, 11.508], [9.687, 10.141, 9.206], [1.372, 5.433, 5.294], [4.016, 4.548, 5.175], [2.956, 5.472, 7.387], [5.168, 4.098, 7.461], [2.117, 0.875, 7.791], [2.458, 1.276, 17.814], [3.246, 7.139, 5.354], [9.157, 5.873, 8.419], [5.567, 1.974, 13.19], [4.319, 7.405, 23.825], [6.121, 3.484, 18.22], [0.822, 10.219, 23.78], [6.162, 0.005, 19.75], [4.262, 9.112, 20.086], [0.821, 3.599, 22.29], [4.322, 8.851, 22.303], [9.56, 6.556, 18.082], [6.073, 5.014, 21.809], [2.626, 5.234, 19.627], [2.515, 6.645, 18.095], [4.746, 0.826, 16.551], [4.32, 3.598, 22.293], [7.887, 1.163, 20.04], [2.48, 9.249, 17.916], [6.073, 10.264, 21.819], [0.82, 4.965, 23.766], [7.819, 10.219, 23.78], [7.823, 4.966, 23.766], [2.571, 5.013, 21.81], [7.87, 3.79, 20.171], [7.587, 6.254, 19.601], [2.648, 0.047, 19.587], [7.818, 2.161, 23.821], [9.46, 9.174, 18.016], [7.818, 7.406, 23.824], [2.572, 8.677, 14.907], [6.07, 6.261, 23.396], [7.896, 7.799, 18.382], [4.319, 2.159, 23.824], [0.821, 8.853, 22.306], [0.862, 2.598, 18.36], [7.944, 2.491, 18.506], [2.572, 2.484, 22.008], [9.571, 7.738, 22.014], [7.821, 8.852, 22.304], [9.57, 10.265, 21.824], [6.009, 4.861, 19.742], [6.07, 7.738, 22.013], [2.57, 10.265, 21.821], [9.57, 6.26, 23.396], [9.569, 1.018, 23.405], [2.57, 6.261, 23.396], [4.628, 6.222, 19.356], [9.587, 5.191, 19.684], [0.821, 2.161, 23.82], [9.662, 10.429, 19.709], [6.07, 1.014, 23.402], [2.56, 3.813, 18.225], [0.834, 7.718, 18.244], [0.904, 1.133, 19.868], [4.481, 1.091, 19.443], [0.786, 3.845, 20.107], [8.891, 7.8, 14.363], [7.881, 9.077, 20.146], [9.57, 2.486, 22.01], [4.325, 10.217, 23.777], [9.737, 4.36, 14.998], [4.322, 4.965, 23.766], [9.634, 1.238, 18.074], [9.526, 3.806, 18.201], [0.813, 9.081, 20.008], [3.066, 10.092, 16.044], [9.572, 5.013, 21.808], [6.069, 2.486, 22.009], [7.82, 3.6, 22.291], [2.571, 7.739, 22.013], [4.269, 3.864, 20.216], [4.198, 2.596, 17.699], [2.571, 1.016, 23.403], [6.179, 9.114, 18.181], [0.821, 7.405, 23.824], [3.757, 2.752, 14.052], [6.851, 8.272, 14.552], [8.848, 2.111, 15.657], [4.592, 3.843, 11.931], [2.558, 0.998, 14.64], [4.237, 7.92, 18.201], [4.193, 3.348, 15.971], [2.754, 5.783, 11.749], [4.9, 8.998, 16.174], [0.447, 7.558, 16.202], [9.285, 6.298, 15.83], [5.924, 8.662, 12.68], [0.694, 2.734, 16.284], [1.636, 5.087, 12.6], [7.357, 7.136, 16.555], [9.253, 0.089, 16.185], [0.705, 8.208, 14.133], [6.832, 0.854, 17.804], [0.8, 6.336, 19.842], [0.252, 10.348, 14.658], [10.106, 2.902, 15.209], [7.22, 10.017, 15.698]]}, "structure_after_r2SCAN": {"cell_angstrom": [10.5, 10.5, 29.0], "elements": "O Si Si O Si Si O O O O O O O O Si Si O Si O O Si O Si O O O O O O O O O Si Si Si Si O Si O O O O O O O O O Si Si Si O O Si O Si Si Si O O Si O Si O O O O O O O O Si O O O O Hf O Hf Hf O O Hf O O Hf O O O O O O O O O Hf O O O O Hf Hf O Hf Hf Hf O O Hf O Hf O O Hf Hf Hf O Hf O Hf Hf O Hf O O O O O O O O O O O O Hf O O Hf O O Hf Hf O O Lu Lu O O O Lu O O O O Lu O O P O Lu Lu O O O P O", "tags": "0011110101001001111010101000011110000011100111111000010001011110000010012121122121112112222211121212122112222122222112121111111221211112222112121111111111111111111111", "positions_angstrom": [[3.792, 8.636, 7.562], [7.759, 6.128, 5.829], [9.78, 1.206, 9.377], [0.621, 5.654, 13.103], [0.05, 8.735, 8.863], [2.318, 9.281, 10.917], [2.529, 9.743, 5.633], [3.42, 8.253, 11.489], [0.84, 8.974, 7.436], [9.652, 7.378, 8.881], [9.82, 1.981, 7.964], [0.315, 0.647, 5.944], [1.189, 8.547, 10.011], [5.934, 2.507, 5.538], [5.158, 8.145, 8.303], [5.993, 2.587, 11.764], [7.248, 3.64, 11.558], [3.183, 1.123, 8.981], [2.307, 1.522, 12.311], [5.305, 6.587, 7.921], [1.498, 0.409, 13.472], [7.894, 6.068, 7.44], [4.212, 5.093, 11.273], [7.062, 10.428, 5.492], [6.778, 3.413, 9.019], [6.581, 5.103, 5.38], [7.075, 1.338, 7.69], [5.059, 8.904, 5.255], [7.426, 7.683, 5.42], [5.342, 8.35, 9.874], [1.086, 3.717, 11.544], [5.892, 1.598, 10.442], [7.972, 3.56, 10.101], [0.003, 4.905, 5.968], [1.467, 10.311, 6.717], [2.9, 5.617, 5.762], [6.392, 8.9, 7.56], [5.436, 4.038, 5.846], [2.354, 3.908, 13.763], [5.203, 6.295, 11.615], [8.696, 2.098, 10.177], [0.161, 3.307, 5.814], [8.515, 2.015, 5.642], [4.041, 4.983, 9.695], [1.459, 9.705, 12.264], [0.566, 1.35, 10.341], [2.786, 2.451, 9.85], [6.299, 9.493, 16.294], [6.062, 1.934, 8.838], [7.073, 1.446, 6.072], [10.377, 5.223, 7.566], [4.625, 1.343, 8.27], [3.629, 8.592, 5.926], [8.817, 4.89, 9.685], [6.535, 8.962, 5.921], [9.963, 1.967, 6.344], [4.356, 5.309, 8.185], [0.196, 1.512, 13.587], [9.2, 5.596, 5.246], [1.681, 2.266, 11.036], [3.1, -0.112, 10.035], [5.034, 7.937, 11.431], [9.643, 10.087, 9.16], [1.372, 5.433, 5.294], [4.016, 4.548, 5.175], [2.956, 5.472, 7.387], [5.168, 4.098, 7.461], [2.117, 0.875, 7.791], [2.832, 0.467, 17.368], [3.246, 7.139, 5.354], [9.157, 5.873, 8.419], [5.818, 1.804, 13.105], [4.716, 6.479, 23.27], [6.56, 2.623, 17.704], [1.219, 9.293, 23.225], [6.604, -0.861, 19.227], [4.626, 8.189, 19.549], [1.218, 2.673, 21.735], [4.719, 7.925, 21.748], [9.953, 5.725, 17.496], [6.47, 4.088, 21.254], [3.016, 4.412, 19.09], [2.896, 5.809, 17.558], [5.083, 0.106, 16.15], [4.717, 2.672, 21.737], [8.304, 0.292, 19.508], [2.863, 8.428, 17.403], [6.47, 9.338, 21.264], [1.217, 4.039, 23.21], [8.216, 9.292, 23.225], [8.22, 4.04, 23.21], [2.968, 4.087, 21.254], [8.267, 2.913, 19.634], [7.989, 5.376, 19.033], [3.045, -0.829, 19.098], [8.215, 1.235, 23.266], [9.785, 8.329, 17.499], [8.215, 6.48, 23.269], [2.992, 8.116, 14.325], [6.467, 5.335, 22.84], [8.266, 6.945, 17.836], [4.716, 1.233, 23.268], [1.218, 7.927, 21.75], [1.225, 1.736, 17.909], [8.357, 1.643, 17.924], [2.969, 1.558, 21.453], [9.968, 6.812, 21.459], [8.218, 7.926, 21.749], [9.967, 9.339, 21.269], [6.432, 4.0, 19.194], [6.467, 6.812, 21.457], [2.967, 9.339, 21.266], [9.967, 5.334, 22.84], [9.966, 0.091, 22.849], [2.967, 5.334, 22.84], [5.023, 5.344, 18.801], [9.967, 4.338, 19.142], [1.218, 1.235, 23.265], [10.057, 9.568, 19.192], [6.467, 0.088, 22.847], [2.865, 2.991, 17.752], [1.228, 6.887, 17.729], [1.295, 0.242, 19.413], [4.879, 0.188, 18.987], [1.145, 2.962, 19.613], [9.264, 7.564, 14.058], [8.254, 8.174, 19.613], [9.967, 1.56, 21.455], [4.722, 9.291, 23.222], [9.817, 3.626, 14.679], [4.719, 4.038, 23.211], [10.072, 0.36, 17.588], [9.926, 2.958, 17.714], [1.191, 8.184, 19.473], [3.392, 9.439, 15.608], [9.968, 4.087, 21.253], [6.466, 1.559, 21.454], [8.216, 2.674, 21.736], [2.968, 6.813, 21.458], [4.677, 2.934, 19.592], [4.57, 1.83, 17.405], [2.968, 0.09, 22.848], [6.568, 8.276, 17.644], [1.218, 6.479, 23.269], [3.942, 2.362, 13.918], [7.127, 7.626, 14.124], [9.044, 1.388, 15.508], [4.662, 3.655, 11.868], [2.901, 0.509, 14.363], [4.618, 7.079, 17.648], [4.598, 2.79, 15.775], [2.751, 5.497, 11.885], [5.227, 8.262, 15.694], [0.891, 6.926, 15.713], [9.728, 5.711, 15.208], [6.038, 8.495, 12.508], [0.971, 2.062, 15.842], [1.676, 4.66, 12.669], [7.735, 6.388, 15.972], [9.496, -0.793, 15.747], [1.062, 7.793, 13.732], [7.232, -0.008, 17.321], [1.184, 5.459, 19.301], [0.766, 9.8, 14.607], [10.242, 2.2, 14.944], [7.456, 9.382, 15.145]]}, "run_times": ["melt and quench of 2 cells with the learned potential PET-MAD, 64 runs (166 atoms): 4,031 to 7,036 s each on 4 vCPUs (AMD EPYC).", "r²SCAN relaxation, 126 runs (166 atoms): 109 to 1,159 s each on 16 vCPUs (AMD EPYC, Intel Xeon).", "HSE06 single point, 4 runs (166 atoms): 487 to 1,197 s each on 16 vCPUs (AMD EPYC, Intel Xeon)."]}